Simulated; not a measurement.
{"material": "amorphous SiO₂/largely crystalline HfO₂ with an oxide layer of Th, at 10.9×10¹⁴ cations/cm²", "family": "thinner and thicker dipole layers between amorphous silica and largely crystalline hafnia", "design": {"dopant": "Th", "codopant": null, "share": 50, "cations": 12}, "added_cations_1e14_per_cm2": {"Th": 10.88}, "method": "Learned potentials made this structure. NEP89 quenched the two films, and PET-MAD relaxed them, and then, with every mass set to 25 u, melted the middle of the stack at 5000 K, held it at 3200 K for 4.5 ps, cooled it to 1400 K in 9 ps and then to 100 K, and relaxed it. r²SCAN at 500 eV (PAW, Γ point, dipole correction) then relaxed it for up to 12 steps, towards 0.12 eV/Å. Atoms tagged 0 stayed where the potentials put them, and those tagged 2 moved as one body. The undoped stacks' and crystalline oxides' values were calculated beforehand in the DFT code, with the same PAW files. A threshold shift is the vacuum step of a blank, which is the same stack with a layer of HfO₂, less this stack's. The blank's layer has as many cations as this one. What HSE06 adds to the blank is taken from a blank with eight. No cell was tested for whether bonds still join the silica to the hafnia.", "check_against_measurements": "At this dose the method failed its check. With La, Al and Y, mean shifts from the blank were 0.37 V off, where predicting no shift gives 0.29, though the three came out in the measured order. From the stack with no layer, which wasn't the check's zero, they were 0.20 V off. The measured values were interpolated or scaled from other doses, and the other elements and quantities are unchecked at this one. No measured shift was compared for Th.", "limits": "There is no silicon channel, gate metal or fixed charge, and the layer was put at the interface by hand. The potentials have no explicit long-range electrostatics. PET-MAD's energies favour large dipoles more than r²SCAN's do, so it probably exaggerates differences between layers. The slab's free faces can set its gap. The melt's height is fixed by an assumed volume for each oxide, which the added thickness mostly repeats.", "note": "This is one small glass. Its step scatters from glass to glass by 0.6 to 1.2 V, depending on the layer, so only the mean of many is a prediction. A state's shares are as the DFT code divides it among the atoms, and another division would give other shares.", "zero_of_the_shifts": "The blank only adds HfO₂ to HfO₂, which should shift nothing, yet its vacuum step lies 0.41 ± 0.05 V from that of the stack with no layer, for an unknown cause. So the zero of these shifts is unsure by about that much, and those from the blank were mostly more negative than the measured ones.", "threshold_shift_of_all_cells_V": {"mean": -0.515, "standard_error": 0.069, "cells": 127, "mean_from_the_stack_with_no_layer": -0.105}, "r2SCAN": {"vacuum_step_hafnia_less_silica_eV": 0.015, "slab_gap_eV": 3.419, "highest_filled_state_shares": {"O": 0.9, "Si": 0.01, "Hf": 0.01, "Th": 0.09}, "lowest_empty_state_shares": {"O": 0.63, "Si": 0.35, "Hf": 0.0, "Th": 0.02}, "threshold_shift_V": -1.073, "largest_force_left_eV_per_angstrom": 0.569, "dopants": {"Th": {"effective_coordination_number": 5.85, "oxygen_bond_angstrom": 2.352, "share_of_its_oxygens_on_Si": 0.4, "share_of_its_oxygens_on_Hf": 0.42}}, "Si_O_Si_bridges": 39, "oxygens_on_one_Si": 17, "O_O_bonds": 0}, "structure_from_the_learned_potentials": {"cell_angstrom": [10.5, 10.5, 31.0], "elements": "O Si O O Si O O O Si O O O Si Si O O Si O O Si Si Si O O O O O O O Si Si O O Si O Si Si O Si O O O O O O O Si O O Si O Si O Si O Si O O O Si O O O Si O O Si Si O O O O O O Hf O O Hf O Hf O Hf O O Hf O O O O O O Hf O O Hf Hf O O Hf O Hf O O O O O O Hf Hf Hf O Hf O Hf Hf O Hf O O O O Hf O O O Hf Hf O O Hf O O O Hf O O Hf O O O Hf O O O O O O O O O Th O Th Th O Th O Th O O Th Th O O O O O O O O Th O O Th O O Th Th O Th", "tags": "111010011110011110000000011011011100110100001000111110100110100100001011222122221211212122112121111122112111112221121122112212211222121112221221111111111111111111111111111111111111", "positions_angstrom": [[2.26, 9.654, 10.93], [2.119, 0.787, 10.739], [6.025, 6.229, 8.96], [5.727, 4.44, 7.137], [6.03, 4.654, 17.365], [9.86, 3.636, 5.738], [4.069, 10.345, 7.476], [4.978, 6.952, 13.767], [9.117, 1.318, 14.538], [6.826, 3.755, 9.402], [0.208, 1.65, 14.499], [3.89, 1.062, 5.134], [5.192, 7.603, 5.922], [7.157, 2.162, 9.496], [0.646, 4.876, 9.753], [3.233, 5.678, 8.905], [1.617, 6.001, 9.078], [2.062, 2.992, 5.486], [9.553, 6.292, 5.896], [6.739, 4.906, 8.295], [4.602, 10.347, 5.931], [10.162, 10.208, 6.363], [0.714, 2.523, 7.674], [4.682, 3.587, 5.049], [3.867, 2.398, 7.392], [0.177, 5.338, 14.312], [2.469, 1.419, 12.172], [0.279, 1.008, 5.566], [9.775, 5.794, 11.875], [8.437, 8.6, 9.15], [3.622, 2.554, 5.773], [1.546, 7.334, 10.009], [8.909, 8.001, 20.187], [3.339, 6.856, 13.769], [6.201, 0.14, 6.098], [4.479, 6.776, 8.765], [2.734, 8.096, 10.814], [9.297, 3.399, 11.259], [4.22, 1.172, 8.418], [3.324, 1.178, 9.719], [7.399, 4.626, 5.161], [4.439, 8.884, 5.224], [8.222, 4.952, 7.608], [5.248, 6.187, 5.127], [5.846, 1.378, 8.86], [1.017, 6.368, 7.603], [5.783, 4.693, 5.545], [9.318, 7.638, 8.231], [2.866, 7.473, 12.294], [0.006, 4.501, 11.235], [10.0, 7.849, 13.36], [9.66, 6.242, 13.438], [0.712, 1.293, 10.036], [8.778, 4.847, 6.062], [7.209, 1.872, 11.1], [7.301, 9.563, 6.601], [8.658, 9.953, 5.822], [8.084, 6.34, 13.999], [6.924, 8.136, 21.71], [10.303, 7.266, 6.987], [8.264, 2.22, 13.488], [10.142, 0.188, 7.918], [4.367, 7.405, 7.292], [7.949, 2.977, 12.088], [7.586, 9.566, 8.204], [0.325, 8.695, 6.333], [10.347, 1.604, 8.685], [0.586, 2.57, 6.058], [8.72, 1.96, 8.913], [6.732, 8.081, 6.199], [8.284, 8.573, 10.669], [4.118, 7.882, 9.928], [8.814, 9.474, 23.936], [5.314, 6.752, 24.135], [1.815, 8.226, 25.521], [8.834, 0.203, 20.414], [3.556, 1.83, 25.945], [0.061, 0.389, 24.415], [5.308, 4.222, 23.939], [0.061, 5.638, 24.422], [7.065, 2.987, 21.883], [5.317, 8.225, 25.526], [4.418, 2.934, 13.725], [6.941, 4.156, 12.502], [7.062, 0.388, 24.422], [3.511, 5.012, 22.31], [7.06, 1.827, 25.95], [2.785, 0.11, 14.528], [0.064, 9.521, 25.888], [1.812, 6.751, 24.133], [6.348, 7.673, 18.74], [8.818, 4.077, 21.8], [1.811, 1.502, 24.129], [10.272, 6.988, 18.316], [8.808, 2.974, 25.526], [1.841, 9.199, 21.678], [3.454, 1.438, 18.415], [5.849, 6.001, 16.414], [7.136, 1.477, 20.551], [8.903, 5.446, 20.322], [1.809, 2.973, 25.522], [7.068, 9.521, 25.898], [5.294, 5.848, 20.387], [7.123, 5.468, 22.237], [3.564, 7.081, 25.945], [5.077, 0.692, 15.651], [8.872, 2.767, 20.127], [5.366, 4.36, 21.768], [0.067, 1.474, 20.597], [3.61, 1.18, 20.374], [0.061, 1.826, 25.946], [3.562, 5.638, 24.42], [8.813, 6.752, 24.134], [3.205, 0.538, 16.579], [1.682, 4.193, 21.823], [8.811, 1.504, 24.133], [0.102, 6.684, 20.39], [0.153, 8.091, 21.975], [3.566, 9.524, 25.896], [0.066, 7.079, 25.949], [1.704, 0.097, 20.24], [8.848, 9.237, 21.811], [5.32, 9.472, 23.94], [5.312, 1.5, 24.136], [3.783, 8.334, 21.157], [8.815, 8.225, 25.523], [7.062, 5.637, 24.423], [0.083, 5.448, 22.275], [4.665, 4.24, 18.073], [3.562, 0.388, 24.419], [7.052, 4.27, 25.9], [1.818, 9.473, 23.935], [4.253, 9.399, 17.652], [5.308, 2.976, 25.524], [7.082, 0.166, 22.289], [0.093, 0.112, 22.251], [5.371, 9.38, 21.867], [8.803, 4.224, 23.942], [7.066, 7.078, 25.951], [1.809, 4.222, 23.939], [7.198, 6.62, 20.306], [0.054, 4.27, 25.896], [3.557, 4.273, 25.897], [3.553, 0.165, 22.247], [0.024, 2.917, 22.047], [1.461, 10.004, 16.719], [9.061, 10.261, 14.012], [10.162, 8.161, 16.087], [5.998, 9.861, 12.678], [2.31, 7.609, 14.808], [6.528, 10.402, 17.186], [0.559, 3.984, 17.435], [7.612, 8.598, 13.303], [0.769, 6.1, 16.439], [2.649, 2.499, 16.143], [5.756, 4.81, 14.254], [4.825, 2.71, 20.744], [0.798, 9.382, 14.551], [1.228, 3.94, 12.092], [8.365, 9.344, 17.768], [2.579, 3.681, 18.283], [1.988, 3.16, 13.957], [6.594, 3.614, 16.239], [2.707, 6.108, 17.704], [7.217, 4.985, 18.446], [7.057, 1.665, 18.524], [10.427, 1.344, 18.554], [3.174, 5.245, 14.091], [1.566, 8.1, 19.847], [1.56, 5.212, 20.106], [4.585, 0.772, 13.385], [7.046, 8.76, 15.478], [8.478, 1.426, 16.035], [7.943, 7.128, 16.899], [9.042, 5.267, 16.521], [5.456, 0.107, 20.236], [10.492, 9.433, 18.322], [8.849, 3.158, 17.652], [2.068, 2.619, 20.527], [3.986, 7.485, 18.898]]}, "structure_after_r2SCAN": {"cell_angstrom": [10.5, 10.5, 31.0], "elements": "O Si O O Si O O O Si O O O Si Si O O Si O O Si Si Si O O O O O O O Si Si O O Si O Si Si O Si O O O O O O O Si O O Si O Si O Si O Si O O O Si O O O Si O O Si Si O O O O O O Hf O O Hf O Hf O Hf O O Hf O O O O O O Hf O O Hf Hf O O Hf O Hf O O O O O O Hf Hf Hf O Hf O Hf Hf O Hf O O O O Hf O O O Hf Hf O O Hf O O O Hf O O Hf O O O Hf O O O O O O O O O Th O Th Th O Th O Th O O Th Th O O O O O O O O Th O O Th O O Th Th O Th", "tags": "111010011110011110000000011011011100110100001000111110100110100100001011222122221211212122112121111122112111112221121122112212211222121112221221111111111111111111111111111111111111", "positions_angstrom": [[2.211, 9.668, 10.842], [2.12, 0.808, 10.737], [6.025, 6.227, 8.95], [5.727, 4.44, 7.137], [6.493, 4.802, 17.203], [9.86, 3.636, 5.738], [4.069, 10.345, 7.476], [5.316, 7.218, 13.547], [9.452, 1.575, 14.339], [6.803, 3.744, 9.377], [0.559, 1.806, 14.313], [3.89, 1.062, 5.134], [5.192, 7.603, 5.922], [7.165, 2.168, 9.508], [0.763, 4.841, 9.67], [3.274, 5.664, 8.883], [1.67, 6.007, 9.048], [2.062, 2.992, 5.486], [9.553, 6.292, 5.896], [6.739, 4.906, 8.295], [4.602, 10.347, 5.931], [10.162, 10.208, 6.363], [0.714, 2.523, 7.674], [4.682, 3.587, 5.049], [3.867, 2.398, 7.392], [0.64, 5.796, 14.027], [2.531, 1.373, 12.159], [0.279, 1.008, 5.566], [9.94, 5.931, 11.729], [8.549, 8.701, 9.124], [3.622, 2.554, 5.773], [1.593, 7.339, 9.965], [9.746, 8.339, 19.851], [3.693, 7.142, 13.64], [6.201, 0.14, 6.098], [4.479, 6.776, 8.765], [2.766, 8.148, 10.733], [9.361, 3.548, 11.001], [4.22, 1.172, 8.418], [3.294, 1.197, 9.682], [7.399, 4.626, 5.161], [4.439, 8.884, 5.224], [8.222, 4.952, 7.608], [5.248, 6.187, 5.127], [5.836, 1.367, 8.91], [1.017, 6.368, 7.603], [5.783, 4.693, 5.545], [9.318, 7.638, 8.231], [3.035, 7.526, 12.178], [0.121, 4.573, 11.162], [10.389, 8.208, 12.936], [10.052, 6.631, 13.198], [0.698, 1.288, 10.035], [8.778, 4.847, 6.062], [7.276, 1.998, 11.133], [7.301, 9.563, 6.601], [8.658, 9.953, 5.822], [8.555, 6.733, 13.949], [7.807, 8.462, 21.408], [10.303, 7.266, 6.987], [8.612, 2.573, 13.372], [10.142, 0.188, 7.918], [4.367, 7.405, 7.292], [8.103, 3.194, 11.967], [7.586, 9.566, 8.204], [0.325, 8.695, 6.333], [10.347, 1.604, 8.685], [0.586, 2.57, 6.058], [8.702, 1.934, 8.878], [6.732, 8.081, 6.199], [8.528, 8.815, 10.646], [4.14, 7.951, 9.841], [9.678, 9.802, 23.542], [6.178, 7.079, 23.741], [2.679, 8.553, 25.126], [9.801, 0.506, 19.885], [4.42, 2.157, 25.55], [0.925, 0.717, 24.02], [6.171, 4.55, 23.544], [0.925, 5.966, 24.027], [7.952, 3.333, 21.66], [6.18, 8.552, 25.131], [4.607, 3.258, 13.451], [7.132, 4.401, 12.344], [7.926, 0.715, 24.028], [4.366, 5.287, 21.886], [7.924, 2.155, 25.556], [3.344, 0.07, 14.294], [0.928, 9.848, 25.494], [2.676, 7.078, 23.739], [7.142, 7.921, 18.454], [9.668, 4.425, 21.422], [2.675, 1.829, 23.734], [11.123, 7.487, 18.014], [9.672, 3.302, 25.131], [2.758, 9.448, 21.278], [4.296, 1.582, 18.022], [6.222, 6.272, 16.445], [7.864, 1.874, 20.259], [9.691, 5.763, 19.884], [2.672, 3.301, 25.128], [7.931, 9.848, 25.504], [6.138, 6.117, 20.061], [7.969, 5.792, 21.868], [4.428, 7.409, 25.55], [5.629, 0.894, 15.314], [9.632, 3.044, 19.857], [6.234, 4.618, 21.39], [0.95, 1.842, 20.258], [4.494, 1.443, 19.971], [0.925, 2.154, 25.552], [4.426, 5.966, 24.025], [9.677, 7.079, 23.74], [3.788, 0.515, 16.283], [2.54, 4.511, 21.407], [9.675, 1.832, 23.738], [0.933, 7.008, 20.047], [0.999, 8.455, 21.598], [4.43, 9.851, 25.502], [0.929, 7.406, 25.555], [2.494, 0.352, 19.86], [9.731, 9.634, 21.428], [6.183, 9.8, 23.545], [6.176, 1.828, 23.742], [4.68, 8.56, 20.891], [9.679, 8.552, 25.128], [7.925, 5.964, 24.029], [0.934, 5.799, 21.888], [5.154, 4.368, 17.964], [4.425, 0.715, 24.024], [7.916, 4.597, 25.505], [2.682, 9.8, 23.541], [4.839, 9.487, 17.323], [6.172, 3.303, 25.13], [7.983, 0.508, 21.866], [0.886, 0.484, 21.902], [6.214, 9.653, 21.464], [9.667, 4.552, 23.547], [7.93, 7.405, 25.556], [2.673, 4.55, 23.545], [8.014, 6.977, 20.025], [0.918, 4.597, 25.501], [4.421, 4.6, 25.502], [4.427, 0.458, 21.84], [0.897, 3.264, 21.67], [1.876, 10.323, 16.431], [9.301, 10.566, 13.754], [10.587, 8.474, 15.683], [6.206, 10.058, 12.356], [2.742, 7.986, 14.652], [7.024, 10.754, 16.984], [1.442, 4.265, 16.256], [7.846, 8.892, 13.101], [1.453, 6.528, 16.1], [3.274, 2.461, 15.804], [5.918, 5.0, 14.113], [5.913, 2.825, 20.42], [1.184, 9.756, 14.194], [1.27, 3.953, 12.059], [8.899, 9.648, 17.396], [3.021, 3.68, 17.775], [2.181, 3.516, 14.025], [6.901, 3.909, 15.892], [3.334, 6.237, 17.32], [7.79, 4.968, 18.176], [7.823, 2.043, 18.232], [11.557, 2.293, 18.237], [3.503, 5.579, 14.13], [2.566, 8.198, 19.6], [2.123, 5.315, 19.624], [4.889, 1.061, 13.128], [7.4, 9.014, 15.289], [8.923, 1.734, 15.861], [8.418, 7.394, 16.476], [9.734, 5.575, 16.507], [6.323, 0.317, 19.786], [10.948, 9.703, 18.014], [9.492, 3.512, 17.432], [3.059, 2.888, 20.259], [4.738, 7.486, 18.495]]}, "run_times": ["melt and quench of 2 cells with the learned potential PET-MAD, 64 runs (180 atoms): 2,198 to 5,347 s each on 4 vCPUs (AMD EPYC, Intel Xeon).", "r²SCAN relaxation, 127 runs (180 atoms): 214 to 1,680 s each on 16 vCPUs (AMD EPYC, Intel Xeon).", "HSE06 single point, 4 runs (180 atoms): 546 to 1,137 s each on 16 vCPUs (AMD EPYC, Intel Xeon)."]}